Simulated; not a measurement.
{"formula": "Sr2In2O5", "space_group": "C2/m", "property": "point defect", "of": {"defect": "Li on Sr's site"}, "method": {"name": "r²SCAN supercell at one k-point, searched from several starting structures in PBEsol, corrected for its size, and set against HSE06's band edges", "program": "VASP 6.6.1, with our DFT code for the band edges and the permittivity, and pydefect 0.10.1 for the correction", "known_error": "Twenty-four acceptors' levels were 0.26 eV from measured ones on average, and mostly too deep, and localised holes were up to 0.8 eV too deep; formation energies were 0.5 eV off for Schottky and Frenkel pairs, nearly all in halides, and a like calculation of neutral oxygen vacancies was 0.8 eV off."}, "notes": ["Charges from +3 to −1 were calculated, in a supercell of 72 atoms whose images lie 10.6 Å apart. There, at one mean-value k-point, away from Γ, VASP relaxed 15 defect structures with PBEsol, and then, with r²SCAN, the best at each charge that the defect held. A relaxation stops, often at its first step in the second functional, once it is predicted to gain under 4 meV more in the first or 8 meV in the second, and that gain is counted. One that runs out of steps may have up to 50 meV left. The size correction (after Kumagai and Oba) uses a static permittivity of 10.8 to 18.6 by axis.", "The remaining notes are on the crystal's structure and ground state.", "The gap of an oxide of Zn, Cd, In or tetravalent Sn in r²SCAN is often half the real one."], "caution": "Some of these results are doubtful; see the notes after them.", "values": {"host_band_gap_eV": 3.03, "stable_charges": [0, -1], "further_charges_may_be_stable": true, "transition_levels": [{"charges": "0/-1", "above_valence_band_eV": 1.04, "below_conduction_band_eV": 2.0, "kind": "hole localised at the defect"}], "formation_energy_with_fermi_level_at_valence_band_top_eV": {"+1": 1.78, "0": 1.37, "-1": 2.41}, "formation_energy_with_fermi_level_in_mid_gap_eV": 0.89, "growth_for_these_energies": {"favours_the_defect": "most", "chemical_potentials_from_elements_at_0_K_eV": {"Li": -2.42, "Sr": -4.85}, "in_equilibrium_with": ["the phases into which the crystal would decompose, in its place", "O₂ gas at 1000 K and 1 bar", "solid SrO from the Materials Project", "solid Li₂O from the Materials Project"]}, "unpaired_electrons": {"0": 1, "-1": 0}, "capture_of_a_carrier": {"charge_before": 0, "captures": "electron", "zero_phonon_line_eV": 2.0, "relaxation_energy_eV": 0.9, "mean_phonon_energy_meV": 46, "huang_rhys_factor": 19.6, "classical_barrier_to_nonradiative_capture_eV": 0.33, "emission_peak_if_radiative_eV": 1.09, "emission_width_at_300_K_eV": 0.57}}, "structure": {"cell": {"a": 11.621, "b": 4.124, "c": 6.694, "beta": 123.84}, "sites": [["Sr", "4i", 0.3756, 0, 0.7252], ["In", "4i", 0.1117, 0, 0.8079], ["O", "2a", 0, 0, 0], ["O", "4i", 0.122, 0, 0.4998], ["O", "4i", 0.3497, 0, 0.0836]], "relaxed_in": "r²SCAN", "starting_structure": "a calculated one from the Alexandria database"}, "ground_state": {"method": "r²SCAN", "program": "our DFT code", "energy_above_hull_meV_per_atom": 87, "magnetic_order": "none"}, "notes_on_the_results": {"notes": ["Aligned by the mean electrostatic potential, HSE06's valence-band top lies 0.64 eV below r²SCAN's, and its conduction-band bottom 0.17 eV above r²SCAN's, whose gap is 2.22 eV with the supercell's settings. Unless it is said below, a deep level stays put while those edges move, so its depth changes by that edge's shift.", "At the level (0/−1) the hole is localised on a single O (one with 2 In and 3 Sr neighbours). Its energy is taken from the orbital that it empties, in the distorted cell with that orbital filled, since r²SCAN would spread it out, and moves with the valence-band top from r²SCAN to HSE06. It isn't known whether the defect can turn positive, since no starting structure put a second hole into the first one's distortion.", "At a charge of −1, it has 4 O at 2.11 to 2.38 Å, where Sr had 7 O at 2.45 to 2.70 Å (of which 3 O are now 3.23 to 3.49 Å away), and lies 0.8 Å off the site. At a charge of 0 the defect has the localised hole. 70% of its orbital is on one O, with 17% in all on two more O nearby. The first O's 2 bonds to In, of 2.24 Å, lengthen by between 0.07 and 0.10 Å, and its 3 bonds to Sr, of 2.50 to 2.56 Å, lengthen by between 0.05 and 0.17 Å.", "At a charge of +1 it or the atoms near it can rearrange, but the best such structure that was found misses being stable by 0.41 eV where it comes nearest: it has 7 O at 2.40 to 2.80 Å, where Sr had 7 O at 2.45 to 2.70 Å.", "These energies put the crystal 87 meV per atom above its competing phases of other formulas, so it is taken as level with them, which narrows the chemical potentials' range or fixes them.", "At a charge of 0 the defect can capture an electron from the conduction-band bottom, which frees 2.00 eV. The atoms then move, by 3.1 amu^½ Å in mass-weighted distance, and give 0.90 eV to phonons, so the emission peaks at 1.09 eV. Of that relaxation, 0.32 eV is the correction for the cell's size, mostly for the ions' polarisation beyond it. The motion and its forces are only those within the cell. By the forces that set off that motion, the phonons' mean energy is 46 meV, and so the Huang–Rhys factor is 20. That makes the band 0.48 eV wide at half its height in the cold, and 0.57 eV at 300 K. The two states' parabolas cross 0.33 eV up, which is the classical barrier to capture without light. Any error in HSE06's gap passes into these energies. Stiff modes rule the phonons' mean energy, so the Huang–Rhys factor is a lower bound. In our tests in GaN, this method's emission peaks were 0.15 to 0.9 eV too low.", "These further numbers aren't settled. A state at a charge of +2 isn't counted, since this method can't put a further, loosely held hole on the same footing as the trapped first one. If it is counted, then by r²SCAN's own states, at +2, +1, 0 and −1, without the trapped one, (+2/+1) lies 0.04 eV above the valence-band top. A carrier in a wide orbital is counted from its band edge there, and moves with it from r²SCAN to HSE06. The energy of so spread a hole depends on the cell. At its one k-point, the perfect crystal's highest filled level lies 0.03 eV below the valence-band top.", "By this method a hole also traps itself in the perfect crystal, by 0.55 eV, so no more than the rest of its depth binds it to the defect.", "O₂ is taken as no richer than at 1000 K and 1 bar, and all else is at 0 K. With the Fermi level less than 0.62 eV below the conduction-band bottom its energy is below zero, so it would form until it had pushed the Fermi level back. No growth is in equilibrium with so unstable a crystal. Its own atoms' chemical potentials are on average 0.09 eV higher than those that are used, and one element's may be many times that, which would shift the formation energies, but not the levels.", "Only the nearest neighbours are listed, so longer bonds may be left out. HSE06 often makes so wide a gap too narrow, by a few tenths of an eV or, in the widest, by over 2 eV, so levels may lie further from one edge or both than is given, and one just inside the true gap may be missed. The edges' error also passes into the formation energies of charged states, and of those with a shallow or localised carrier.", "The remaining notes are on the crystal's structure and ground state.", "Another structure of this formula, a measured one (COD 2002271) in space group Ima2, lies 41 meV per atom below the crystal."]}, "run_times": {"this_property": ["Our DFT code, r²SCAN single point (9 atoms, 72 k-points): 4 s on 4 vCPUs (AMD EPYC).", "Our DFT code, HSE06 single point with band energies (9 atoms, 72 k-points, bands at 3 k-points): 80 s on 16 vCPUs (Intel Xeon).", "Our DFT code, r²SCAN single point with band energies (9 atoms, 135 k-points, bands at 4 k-points): 4 s on 4 vCPUs (AMD EPYC).", "Our DFT code, r²SCAN DFPT Γ-point phonons, permittivity and Born charges with their ground state (9 atoms, 120 k-points, further k-points of its own for the field's response): 32 s on 16 vCPUs (AMD EPYC).", "pydefect, finite-size charge corrections, 28 runs: 2 to 3 s each on 4 vCPUs (AMD EPYC), summing to 62 s.", "Its runs, timed or not, include those on the perfect crystal, and any on an element, but not those behind its hull of competing phases."]}}